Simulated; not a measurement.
{"subject": "Segregation of Ni in place of Cu to the (101)[010] symmetric tilt boundary of CuAl2 (θ phase)", "series": ["Guests in place of Cu at the (101)[010] symmetric tilt boundary of CuAl2 (θ phase), in which the guest changes", "Ni in place of Cu at the grain boundaries of CuAl2 (θ phase), in which the boundary changes"], "method": "Plane-wave PAW r²SCAN, at a cutoff of 480 eV, with no spin–orbit coupling, zero-point energy or entropy. The periodic cell has 168 sites and one guest for every 0.92 nm² of the boundary, 9.8 Å from its images. Its size is fixed, and its second boundary, whose atoms are held, is 13.3 Å away. The learned potential PET-MAD proposed forms at the boundary from 24 starts. r²SCAN relaxed 2 of those forms, mostly the likeliest to be lowest. The perfect crystal, in a cell of 96 sites, was searched likewise. Throughout, the perfect crystal included, the guest replaces one Cu atom. It may prefer another sort of site, which isn't compared here. A guest beside a vacancy wasn't tried, and a large one may lie lower there. Relaxations ran to 0.015 eV/Å, looser than the program's default, on 4 k-points with a Gaussian smearing of 0.25 eV. Each energy is a single point on 23 k-points, at a smearing of 0.15 eV, with a search for lower electronic states, extrapolated to no smearing. In those the program solves a few k-points and interpolates to the rest, which isn't its default, and the search's trials take a coarser mesh. The other cells' meshes are about as dense. The other methods are such single points on r²SCAN's lowest structures, scaled to their own volume of CuAl2: PBEsol (360 eV, lengths × 1.0011) and RPBE (360 eV, lengths × 1.0199). Neighbours are an element's atoms up to 1.25 times as far as its nearest. A segregation energy is a form's energy less that of the guest's lowest form in the perfect crystal, so a negative one means that the boundary binds it. Whether the guest would dissolve or precipitate isn't tested.", "known_errors": "In our tests on 6 cases in conducting compounds, twice the area moved the lowest segregation energy by 0.03 eV on average (3% of the mean size, and at most 0.05 eV), and the change in the work of separation by 0.02 eV on average (2% of the mean size, and at most 0.03 eV). Harder searches on other potentials found a form over 0.05 eV lower, in the bulk or at the boundary, in 1 of 20 random cases, and on the faces in 1 of 20. The wider cells were of NiAl, RuAl and TiN, the searches were in those, ZrN and TaN, and neither had a silicide or an antisite.", "lab_check": "Too few measurements could be compared to pass or fail our segregation energies in conducting compounds. Against the only one, a loosely measured free energy in NiAl, r²SCAN bound the guest too strongly, by 438% of the measured size.", "clean_boundary": {"method": "r²SCAN", "crystal": "θ phase", "disorientation_deg": 77.37, "energy_J_m2": 0.232, "excess_volume_A": 0.16, "work_of_separation_J_m2": 2.21, "roomiest_hole_radius_A": 1.97, "roomiest_hole_radius_in_the_bulk_A": 1.85, "repeat_in_coincidence_cells": 1, "found_by": "A search of 2,770 trials on interatomic potentials, ranked by the learned PET-MAD, varied the grains' slide, the boundary's number of atoms and its repeat, at the crystal's composition. r²SCAN relaxed the lowest candidates, and this is the lowest of those that ended soundly, or the simplest that ties with it. Another form lies within 3% of its energy."}, "in_the_perfect_crystal": [{"form": "in place of Cu", "r²SCAN": {"site_without_the_guest": {"neighbours": "2 Cu at a mean 2.40 Å and 8 Al at a mean 2.56 Å", "Voronoi_volume_A3": 12.1}, "guest_to_neighbours_A": {"Cu": [2.42, 2.42], "Al": [2.5, 2.5, 2.5, 2.5, 2.5, 2.5, 2.5, 2.5]}, "guest_Voronoi_volume_A3": 11.5, "largest_move_of_the_host_A": 0.06, "guest_Bader_charge_e": -2.9}}], "at_the_boundary": [{"form": "in place of Cu, 2.0 Å from the plane", "such_places_per_nm2": 8.67, "r²SCAN": {"site_without_the_guest": {"neighbours": "8 Al at a mean 2.57 Å and 2 Cu at a mean 2.45 Å", "Voronoi_volume_A3": 12.4}, "guest_to_neighbours_A": {"Al": [2.34, 2.46, 2.49, 2.5, 2.5, 2.53, 2.57, 2.59], "Cu": [2.42, 2.53]}, "guest_Voronoi_volume_A3": 11.6, "largest_move_of_the_host_A": 0.2, "guest_Bader_charge_e": -3.1, "segregation_energy_eV": -0.1}}, {"form": "in place of Cu, on the plane", "such_places_per_nm2": 4.34, "r²SCAN": {"site_without_the_guest": {"neighbours": "8 Al at a mean 2.57 Å and 2 Cu at a mean 2.49 Å", "Voronoi_volume_A3": 12.6}, "guest_to_neighbours_A": {"Al": [2.42, 2.43, 2.46, 2.5, 2.5, 2.56, 2.59, 2.59], "Cu": [2.51, 2.51]}, "guest_Voronoi_volume_A3": 11.9, "largest_move_of_the_host_A": 0.11, "guest_Bader_charge_e": -2.84, "segregation_energy_eV": -0.03}}], "lowest_form": {"segregation_energy_eV": {"r²SCAN": -0.1, "PBEsol": -0.1, "RPBE": -0.1}, "agreement": "The methods agree on the sign. In r²SCAN, PBEsol and RPBE the boundary binds the guest. They span 0.00 eV, or 0% of the largest."}, "cohesion": {"method": "The cell is parted at the weakest cut that was found for the clean boundary (others may be as weak) by 13 Å of vacuum, with a dipole correction, and relaxed. The change in the work of separation is the guest's energy on the faces less that in its lowest form at the boundary (Rice and Wang's measure), so a positive one strengthens it and a negative one embrittles it. This is ideal brittle parting, with no plasticity, and it matters only as far as the guest gathers there. r²SCAN relaxed 2 of the potential's forms on the faces.", "lab_check": "Too few measurements could be compared to pass or fail our changes to cohesion in conducting compounds. r²SCAN had the right sign for 0 of 2 guests that mechanical tests find to strengthen NiAl's boundaries, or for 2 of 2 with the guest left where the cut finds it. No other compound was checked.", "with_the_guest_in_its_lowest_form_on_or_just_under_either_face": {"form": "in place of Cu, 2.2 Å beneath the outermost plane of a face that ends in Al and Cu", "r²SCAN": {"site_without_the_guest": {"neighbours": "2 Cu at a mean 2.46 Å and 8 Al at a mean 2.54 Å", "Voronoi_volume_A3": 12.2}, "guest_to_neighbours_A": {"Cu": [2.42, 2.49], "Al": [2.46, 2.47, 2.48, 2.48, 2.48, 2.49, 2.51, 2.52]}, "guest_Voronoi_volume_A3": 11.5, "largest_move_of_the_host_A": 0.22, "guest_Bader_charge_e": -3.05, "change_in_work_function_eV": 0.01, "segregation_energy_eV": 0.01}, "change_in_work_of_separation_eV_per_guest": {"r²SCAN": 0.12, "PBEsol": 0.1, "RPBE": 0.09}, "at_this_coverage": {"r²SCAN": {"J_m2": 0.02, "percent_of_the_clean_work": 0.9}}, "agreement": "The methods agree on the sign. In r²SCAN, PBEsol and RPBE it raises the work of separation of the boundary. They span 0.03 eV, or 25% of the largest."}, "with_the_guest_left_where_that_cut_finds_it": "the same form"}, "structure": {"about": "The lowest form at the boundary, relaxed in r²SCAN, in Å, from the guest outwards. The boundary is normal to z.", "cell": [[9.002, -3.842, 0.0], [6.001, 7.685, 0.0], [0.0, 0.0, 26.559]], "atoms": "Ni 0.00 0.00 0.00; Al -0.97 -0.87 1.95; Cu 0.01 -1.54 -1.87; Al 0.89 2.26 -0.38; Al 2.00 -0.01 -1.49; Al -0.94 0.81 -2.17; Al -2.00 1.45 0.38; Cu -0.03 1.57 1.98; Al 0.94 -2.32 0.37; Al -2.05 -1.49 -0.40; Al 1.90 -0.01 1.76; Cu 0.05 0.03 3.93; Al 1.99 2.98 1.96; Al 3.92 -1.51 -0.40; Cu 3.00 2.33 -1.84; Cu -2.99 2.33 -1.85; Cu 2.98 -2.26 1.96; Al 0.95 2.33 -3.40; Al -0.94 3.83 -1.54; Al 0.96 -0.67 -4.08; Al -3.96 -0.01 -1.54; Al 3.96 1.49 0.40; Al -2.04 -1.52 -3.42; Cu -3.02 -2.27 1.96; Al -0.96 -3.86 -1.55; Al 2.06 -3.02 -2.22; Al 0.96 -2.35 3.52; Al -2.05 1.47 3.54; Al -1.06 3.83 1.99; Al -1.06 -3.86 1.98; Al -4.07 -0.02 1.97; Cu 0.01 -3.02 -3.75; Cu -2.95 -3.81 0.00; Cu -2.98 0.83 -3.73; Cu 3.00 0.82 -3.72; Cu -2.94 3.85 0.01; Al 0.92 2.33 4.33; Al -2.08 -1.51 4.31; Al -0.95 0.83 -5.27; Al -3.95 -3.01 -2.20; Al 3.97 -1.51 -3.40; Al 1.97 -4.69 1.96; Al 0.92 -5.36 -0.41; Al 3.92 1.45 3.52; Al 5.04 -0.91 1.96; Al -2.04 3.18 -4.08; Al 5.05 0.83 -2.20; Al -5.06 -2.36 0.40; Al 2.05 0.00 5.48; Cu -5.97 0.03 0.00; Cu 0.01 -1.51 5.78; Cu 0.01 4.68 -3.74; Al 3.92 -1.50 4.33; Cu -2.95 -3.82 3.92; Cu -2.96 3.87 3.92; Al -0.95 0.84 6.15; Cu 3.00 -0.67 -5.61; Cu -3.00 -0.67 -5.61; Al -0.95 -2.17 -5.95; Al 2.05 -3.02 -5.28; Al 0.96 -5.37 -3.41; Cu 0.00 3.17 -5.61; Cu -5.99 -1.52 -1.85; Cu 5.97 1.56 1.96; Al 3.95 3.17 -4.08; Al 2.05 1.68 -5.94; Al -5.04 -0.66 -4.07; Al -5.06 -2.37 3.53; Al -3.95 -0.01 5.46; Al -0.95 3.84 5.46; Al -0.95 -3.84 5.46; Cu -2.99 2.33 5.78; Cu 3.02 2.33 5.77; Al 0.92 -5.35 4.33; Cu -5.95 0.03 3.92; Al 2.05 -3.01 6.14; Cu 0.00 -4.52 -5.62; Al 0.96 -0.67 -7.14; Al -3.95 -3.01 -5.27; Al -3.95 1.68 -5.95; Al 5.05 0.83 -5.27; Cu 0.00 1.68 -7.50; Al -2.03 -1.51 7.33; Al 0.97 2.34 7.33; Al -3.95 -3.01 6.13; Al 5.06 0.84 6.14; Al -2.03 0.17 -7.81; Al -2.04 3.17 -7.14; Al 0.96 -0.66 8.01; Al -0.95 5.52 -5.95; Cu 0.01 -3.00 7.66; Cu -2.99 0.84 7.66; Cu 3.01 0.84 7.66; Cu -3.00 -2.16 -7.50; Cu 3.00 -2.16 -7.50; Cu -5.99 -1.51 5.77; Al 3.97 -1.51 7.33; Al 0.97 -3.67 -7.81; Al 3.97 0.17 -7.81; Al 3.96 3.17 -7.14; Al -5.04 -0.67 -7.14; Al 0.97 4.01 -7.81; Al -2.03 3.18 8.00; Cu 0.01 4.68 7.66; Al 0.97 -5.35 7.33; Al -0.90 -2.16 -8.95; Al -0.95 0.83 9.20; Al 2.10 1.68 -8.95; Cu -0.03 0.15 -9.36; Al -5.04 -0.66 8.00; Al 3.97 3.18 8.00; Cu 6.00 1.68 -7.51; Al 2.05 -3.01 9.20; Al -3.90 1.68 -8.95; Cu -3.00 -0.67 9.54; Cu 3.01 -0.67 9.54; Al 2.07 -1.30 -9.75; Cu 0.01 3.18 9.54; Al -0.93 2.54 -9.75; Al -0.95 -2.16 9.87; Al 2.05 1.68 9.87; Al -3.95 -3.01 9.20; Cu 2.97 -3.70 -9.36; Cu -3.03 -3.70 -9.36; Al 5.05 0.83 9.20; Cu 0.00 -4.51 9.54; Al -3.93 -1.30 -9.75; Al -3.95 1.68 9.87; Cu 5.97 0.15 -9.36; Al 0.96 -0.67 11.06; Al 5.07 2.54 -9.75; Al -0.95 5.52 9.87; Cu 0.04 -1.40 -11.32; Al 1.01 1.06 -11.32; Al -1.92 0.19 -11.32; Al -6.90 -2.16 -8.95; Cu 0.00 1.68 11.43; Al -2.04 3.18 11.06; Al -1.99 -2.78 -11.32; Al -2.03 0.17 11.74; Al 1.08 -3.65 -11.32; Cu -2.96 2.45 -11.32; Cu 3.04 2.45 -11.32; Cu -3.00 -2.16 11.43; Cu 3.00 -2.16 11.43; Al 4.08 0.19 -11.32; Al 1.08 4.03 -11.32; Al 3.96 3.18 11.07; Al -5.04 -0.67 11.06; Al 0.97 -3.67 11.74; Al 3.97 0.17 11.74; Al -4.99 1.06 -11.32; Al 0.97 4.01 11.74; Al -1.99 4.90 -11.32; Cu -5.96 -1.40 -11.32; Cu 6.00 1.68 11.43; Al -0.90 -2.17 12.87; Al 2.07 -1.30 -12.89; Al 2.10 1.68 12.87; Al -0.93 2.54 -12.89; Cu -0.03 0.15 -13.27; Al -3.93 -1.30 -12.89; Al -3.90 1.68 12.88; Al 5.07 2.54 -12.89; Cu 2.97 -3.70 -13.27; Cu -3.03 -3.70 -13.27; Cu 5.97 0.15 -13.27; Al -6.90 -2.17 12.87"}, "run_times": ["relaxations with the learned potential PET-MAD, which propose the guest's sites, 3 runs (96 to 168 atoms): 74 to 247 s each on 16 vCPUs (AMD EPYC, Intel Xeon).", "r²SCAN relaxation, 4 runs (96 to 168 atoms): 92 to 263 s each on 8 vCPUs (AMD EPYC).", "r²SCAN single point, with a search for lower electronic states, in the DFT code (96 atoms): 450 s on 8 vCPUs (AMD EPYC).", "r²SCAN single point, with a search for lower electronic states, in the DFT code, 2 runs (96 to 168 atoms): 21 to 50 s each on one H100.", "PBEsol stresses of the perfect crystal, for its lattice, in the DFT code (6 atoms): 51 s on 16 vCPUs (AMD EPYC).", "PBEsol single point, with a search for lower electronic states, in the DFT code, 2 runs (96 atoms): 150 to 183 s each on 8 vCPUs (AMD EPYC).", "RPBE stresses of the perfect crystal, for its lattice, in the DFT code (6 atoms): 49 s on 16 vCPUs (AMD EPYC).", "RPBE single point, with a search for lower electronic states, in the DFT code, 2 runs (96 atoms): 180 to 182 s each on 8 vCPUs (AMD EPYC).", "r²SCAN relaxation, 5 runs (168 atoms): 10 to 20 s each on one H200.", "r²SCAN single point, with a search for lower electronic states, in the DFT code, 4 runs (168 atoms): 27 to 37 s each on one H200.", "PBEsol single point, with a search for lower electronic states, in the DFT code, 4 runs (168 atoms): 21 to 25 s each on one H200.", "RPBE single point, with a search for lower electronic states, in the DFT code, 3 runs (168 atoms): 18 to 30 s each on one H200.", "r²SCAN relaxation (168 atoms): 13 s on one H100.", "RPBE single point, with a search for lower electronic states, in the DFT code (168 atoms): 26 s on one H100."]}